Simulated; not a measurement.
{"material": "amorphous Ta₀.₆Pr₀.₄O₂.₁ on 4H-SiC", "family": "amorphous insulators on GaN and silicon carbide", "design": {"channel": "4H-SiC", "host": "Ta", "guest": "Pr", "share": 0.4, "nitrogen": 0}, "what": "one cell of amorphous Ta₀.₆Pr₀.₄O₂.₁", "formula": "Pr12Ta18O63", "method": "Quenched from the melt with the learned potential PET-MAD, which also gave the vibrations, and relaxed with its cell in r²SCAN (our DFT code). The gap with vibrations is from one snapshot, so its difference from the gap at rest is noisy. A gap is at Γ. It passes over one filled level for every 20 anions, and up to as many empty ones that are spread over fewer than ten atoms. The optical permittivity is from r²SCAN in VASP.", "check_against_measurements": {"summary": "Barriers for holes were compared with 18 photoemission values from three groups, mostly of simple oxides on GaN. A change of insulator within one group's values was 0.63 eV off, against 1.03 eV for predicting no change, but among the metal oxides alone it was hardly better than predicting no change. Barriers for electrons failed the same check (1.6 eV off, no better than no change), and oxynitrides, the interface's own dipole and the other properties are unchecked.", "properties": {"barrier for holes": {"bar": "missed, with an error in a change of 0.63 eV, where 0.5 was allowed and predicting no change gives 1.03", "least_change_taken_as_resolved": "0.65 eV"}}, "failed": {"barrier for electrons": "an error in a change of 1.63 eV, against a bar of 0.50 and 1.60 for predicting no change"}}, "caveats": ["The learned potential treated Pr as La. DFT has Pr with its 4f shell in the core, so the edges leave out any 4f levels.", "The hybrid's gaps of these glasses can miss those of real films by about 2 eV either way. Silica's is 9.9 eV against a measured 8.9 (Afanas'ev and Stesmans, 2000), and MgO's barriers on GaN are 2.3 eV for holes and 0.1 for electrons, against a measured 1.2 and 2.8 (Supardan and colleagues, 2019)."], "caution": "Some of these results are doubtful; see the notes after them.", "quench_ps": 13.8, "partly_crystallised": false, "density_g_cm3": 6.681, "optical_permittivity_zz": 3.817, "gap_ev": {"r2scan": 4.102, "hse06": 5.155, "dielectric_dependent_pbe0": 6.027, "dielectric_dependent_pbe0_with_vibrations": 5.717}, "cations": {"Pr": {"anions_around": 6.75, "median_bond_angstrom": 2.44}, "Ta": {"anions_around": 5.611, "median_bond_angstrom": 1.97}}, "largest_force_left_ev_angstrom": 0.046, "structure_from_learned_potential": {"lattice_angstrom": [[11.459, 0.0, 0.0], [0.0, 11.459, 0.0], [0.0, 0.0, 11.459]], "sites_fractional": [["O", 0.7847, 0.0568, 0.2226], ["O", 0.5708, 0.9611, 0.1724], ["O", 0.4845, 0.6154, 0.4412], ["Ta", 0.5663, 0.1514, 0.7541], ["Ta", 0.3327, 0.6697, 0.3863], ["Ta", 0.0869, 0.7864, 0.4624], ["O", 0.6711, 0.8795, 0.9318], ["O", 0.8364, 0.5298, 0.6619], ["Pr", 0.6208, 0.6321, 0.266], ["O", 0.813, 0.9912, 0.4351], ["O", 0.5528, 0.4608, 0.1461], ["Ta", 0.347, 0.2566, 0.624], ["Pr", 0.918, 0.2562, 0.8734], ["Pr", 0.65, 0.4405, 0.7364], ["O", 0.8476, 0.9947, 0.6624], ["O", 0.1602, 0.1959, 0.3012], ["O", 0.4449, 0.3333, 0.3118], ["Ta", 0.4333, 0.5905, 0.8948], ["O", 0.5009, 0.711, 0.7916], ["O", 0.1458, 0.8033, 0.6177], ["Pr", 0.9666, 0.0969, 0.3276], ["O", 0.004, 0.6686, 0.1782], ["O", 0.5075, 0.2957, 0.6714], ["O", 0.7249, 0.8024, 0.2867], ["O", 0.0589, 0.6281, 0.7238], ["O", 0.8052, 0.4586, 0.8997], ["O", 0.005, 0.8617, 0.3323], ["Pr", 0.4568, 0.8943, 0.8937], ["O", 0.8818, 0.8423, 0.064], ["O", 0.9462, 0.7112, 0.5134], ["O", 0.1492, 0.6458, 0.4002], ["O", 0.8969, 0.0816, 0.9424], ["O", 0.1212, 0.4441, 0.1631], ["O", 0.3512, 0.4846, 0.0228], ["O", 0.0454, 0.0029, 0.1473], ["Ta", 0.7733, 0.7622, 0.9702], ["Pr", 0.7236, 0.0718, 0.0272], ["Pr", 0.1222, 0.0196, 0.9501], ["O", 0.7068, 0.2361, 0.7728], ["O", 0.5712, 0.4918, 0.9208], ["O", 0.2606, 0.8304, 0.4082], ["Ta", 0.1712, 0.749, 0.78], ["O", 0.3159, 0.9793, 0.0105], ["Ta", 0.9447, 0.5478, 0.8193], ["Ta", 0.0177, 0.8338, 0.1706], ["O", 0.9607, 0.1847, 0.5302], ["O", 0.7309, 0.7916, 0.5778], ["O", 0.2339, 0.3139, 0.713], ["O", 0.2846, 0.8725, 0.7762], ["O", 0.1763, 0.8108, 0.136], ["O", 0.5465, 0.0996, 0.9037], ["Ta", 0.7, 0.4444, 0.0392], ["Pr", 0.9516, 0.4946, 0.2896], ["O", 0.44, 0.5194, 0.7284], ["O", 0.3105, 0.6331, 0.561], ["O", 0.6927, 0.6509, 0.0525], ["O", 0.0144, 0.436, 0.457], ["O", 0.7705, 0.573, 0.4051], ["O", 0.7198, 0.2862, 0.0287], ["O", 0.0218, 0.5542, 0.9573], ["O", 0.3981, 0.1085, 0.7085], ["Pr", 0.1353, 0.4659, 0.5916], ["O", 0.632, 0.5971, 0.6049], ["O", 0.7775, 0.4829, 0.1743], ["Pr", 0.3529, 0.9252, 0.1979], ["O", 0.3905, 0.0914, 0.3054], ["O", 0.4277, 0.7484, 0.2754], ["O", 0.0799, 0.9742, 0.5071], ["O", 0.4271, 0.713, 0.0027], ["O", 0.3069, 0.3498, 0.4895], ["O", 0.068, 0.1011, 0.7546], ["Ta", 0.471, 0.6529, 0.6195], ["O", 0.0977, 0.2293, 0.0012], ["Ta", 0.7177, 0.9488, 0.5606], ["O", 0.0002, 0.4051, 0.7604], ["Ta", 0.6773, 0.9543, 0.2947], ["O", 0.0856, 0.8111, 0.8976], ["O", 0.5946, 0.9706, 0.4412], ["O", 0.6148, 0.018, 0.6752], ["O", 0.9662, 0.2754, 0.2131], ["Ta", 0.9925, 0.0596, 0.6185], ["Ta", 0.32, 0.225, 0.3508], ["Ta", 0.117, 0.2842, 0.1523], ["Pr", 0.3182, 0.9462, 0.5813], ["O", 0.3214, 0.5457, 0.2622], ["Pr", 0.1805, 0.6154, 0.0637], ["O", 0.8373, 0.692, 0.8395], ["O", 0.2978, 0.2858, 0.1648], ["O", 0.3017, 0.1392, 0.5053], ["O", 0.2636, 0.632, 0.8537], ["Ta", 0.3949, 0.4246, 0.1774], ["O", 0.4653, 0.8133, 0.5945], ["Ta", 0.7959, 0.6375, 0.5487]]}, "structure_after_r2scan": {"lattice_angstrom": [[11.213, -0.021, 0.405], [-0.021, 11.527, -0.05], [0.405, -0.05, 11.466]], "sites_fractional": [["O", 0.7619, 0.0677, 0.1871], ["O", 0.5423, 0.9581, 0.1418], ["O", 0.4876, 0.6222, 0.454], ["Ta", 0.5558, 0.1519, 0.7241], ["Ta", 0.3391, 0.6798, 0.4063], ["Ta", 0.0884, 0.8019, 0.494], ["O", 0.7057, 0.8747, 0.9556], ["O", 0.8253, 0.5736, 0.6974], ["Pr", 0.6226, 0.6367, 0.2669], ["O", 0.7725, 0.9874, 0.3935], ["O", 0.5413, 0.477, 0.1593], ["Ta", 0.3258, 0.2576, 0.6392], ["Pr", 0.0278, 0.2718, 0.8541], ["Pr", 0.6614, 0.4373, 0.7377], ["O", 0.7983, 0.9873, 0.6344], ["O", 0.1504, 0.2041, 0.3156], ["O", 0.4334, 0.3369, 0.3263], ["Ta", 0.4438, 0.5985, 0.9044], ["O", 0.5278, 0.7134, 0.8015], ["O", 0.1499, 0.8479, 0.6417], ["Pr", 0.9368, 0.0948, 0.3091], ["O", 0.9657, 0.6549, 0.1506], ["O", 0.4859, 0.3027, 0.6675], ["O", 0.7291, 0.8116, 0.2042], ["O", 0.0859, 0.6195, 0.736], ["O", 0.8002, 0.4583, 0.9017], ["O", 0.9921, 0.8006, 0.3554], ["Pr", 0.4747, 0.8921, 0.9209], ["O", 0.93, 0.866, 0.0693], ["O", 0.9603, 0.7258, 0.5704], ["O", 0.1637, 0.6491, 0.4589], ["O", 0.9291, 0.1115, 0.939], ["O", 0.1251, 0.4468, 0.173], ["O", 0.3435, 0.4978, 0.0423], ["O", 0.0777, 0.9739, 0.1933], ["Ta", 0.7963, 0.7659, 0.0221], ["Pr", 0.735, 0.0952, 0.9864], ["Pr", 0.0999, 0.9944, 0.985], ["O", 0.6953, 0.2371, 0.7385], ["O", 0.5646, 0.4831, 0.9234], ["O", 0.2626, 0.8425, 0.4221], ["Ta", 0.2067, 0.7529, 0.7687], ["O", 0.3015, 0.9603, 0.0212], ["Ta", 0.943, 0.5476, 0.8194], ["Ta", 0.0238, 0.8052, 0.1956], ["O", 0.917, 0.1829, 0.4972], ["O", 0.7571, 0.7796, 0.5127], ["O", 0.2099, 0.3216, 0.7395], ["O", 0.3329, 0.8631, 0.7734], ["O", 0.1803, 0.7609, 0.1634], ["O", 0.5662, 0.0706, 0.8622], ["Ta", 0.6895, 0.4418, 0.0387], ["Pr", 0.9282, 0.4863, 0.2752], ["O", 0.4625, 0.5291, 0.7268], ["O", 0.3369, 0.6973, 0.5982], ["O", 0.699, 0.6364, 0.06], ["O", 0.9451, 0.5066, 0.4826], ["O", 0.7768, 0.5966, 0.3781], ["O", 0.6725, 0.2853, 0.0247], ["O", 0.0333, 0.4767, 0.9345], ["O", 0.3728, 0.117, 0.7222], ["Pr", 0.1163, 0.4745, 0.5817], ["O", 0.6522, 0.5816, 0.5864], ["O", 0.7683, 0.456, 0.1751], ["Pr", 0.3312, 0.9164, 0.2087], ["O", 0.3817, 0.0891, 0.2987], ["O", 0.4277, 0.747, 0.2801], ["O", 0.0374, 0.9732, 0.4875], ["O", 0.4397, 0.713, 0.017], ["O", 0.2696, 0.3439, 0.5074], ["O", 0.0376, 0.1201, 0.7102], ["Ta", 0.5044, 0.6605, 0.6313], ["O", 0.1324, 0.2098, 0.022], ["Ta", 0.6841, 0.9218, 0.5264], ["O", 0.9728, 0.4098, 0.7204], ["Ta", 0.6563, 0.9525, 0.2518], ["O", 0.122, 0.7994, 0.9018], ["O", 0.5627, 0.9238, 0.3976], ["O", 0.5755, 0.0522, 0.5964], ["O", 0.9624, 0.2779, 0.2197], ["Ta", 0.9458, 0.0663, 0.5958], ["Ta", 0.3161, 0.2206, 0.3597], ["Ta", 0.1266, 0.2846, 0.1657], ["Pr", 0.3679, 0.9451, 0.5826], ["O", 0.3136, 0.5454, 0.3028], ["Pr", 0.1598, 0.5991, 0.0322], ["O", 0.8882, 0.691, 0.9001], ["O", 0.3039, 0.2894, 0.1741], ["O", 0.3146, 0.1372, 0.513], ["O", 0.2832, 0.6265, 0.8531], ["Ta", 0.3824, 0.4378, 0.1946], ["O", 0.545, 0.8276, 0.6063], ["Ta", 0.8256, 0.6245, 0.5348]]}, "notes_on_the_results": {"known_limit": "Against 12 measured cases on GaN and SiC, ten of this method's conduction edges were within about 0.8 eV, as often high as low. MgO's was about 3 eV too low, and that of an oxide of Al and Ti 1.5 eV too high. So a change in the barrier for electrons between insulators was no better than predicting none. Where our DFT code holds a lanthanide's 4f shell in the core, it uses pslibrary's PAW files with an added f projector. That projector was set by agreement with VASP, so a repeat in VASP isn't wholly independent. "}, "run_times": ["r²SCAN and HSE06 on the channel's crystal in our DFT code (8 atoms): 8 s on 16 vCPUs (Intel Xeon).", "melt, quench and vibrations of the glass with PET-MAD, 6 runs (93 atoms): 1,239 to 1,942 s each on 4 vCPUs (AMD EPYC).", "r²SCAN relaxation of the glass in our DFT code, 6 runs (93 atoms): 182 to 461 s each on 16 vCPUs (AMD EPYC).", "levels of the glass in our DFT code, once with HSE06 and twice with dielectric-dependent PBE0, 6 runs (93 atoms): 188 to 237 s each on 16 vCPUs (AMD EPYC).", "melt and quench of the insulator on the channel with PET-MAD, 10 runs (273 atoms): 677 to 1,231 s each on 16 vCPUs (AMD EPYC, Intel Xeon).", "r²SCAN relaxation of the stack in our DFT code, 10 runs (369 atoms): 244 to 785 s each on 16 vCPUs (AMD EPYC, Intel Xeon)."]}